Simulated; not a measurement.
{"material": "amorphous SiO₂/largely crystalline HfO₂ with an oxide layer of 50% Dy and 50% Po", "family": "dipole layers between amorphous silica and largely crystalline hafnia", "design": {"dopant": "Dy", "codopant": "Po", "share": 50}, "added_cations_1e14_per_cm2": {"Dy": 3.63, "Po": 3.63}, "method": "Learned potentials made this structure. NEP89 quenched the two films, and PET-MAD relaxed them, and then, with every mass set to 25 u, melted the middle of the stack at 5000 K, held it at 3200 K for 4.5 ps, cooled it to 1400 K in 9 ps and then to 100 K, and relaxed it. r²SCAN in our DFT code at 500 eV (PAW, Γ point, dipole correction) then relaxed it for up to 12 steps, towards 0.12 eV/Å. Atoms tagged 0 stayed where the potentials put them, and those tagged 2 moved as one body. The undoped stacks' and crystalline oxides' values were calculated beforehand in our DFT code, with the same PAW files. A threshold shift is the vacuum step of a blank, which is the same stack with a layer of HfO₂, less this stack's. The learned potential is poor for open 4f shells, so it melted Y in place of Dy, and only the DFT relaxation tells the two apart. There Dy is trivalent, with its 4f electrons held in the core, so their levels are left out of the gap.", "check_against_measurements": "This method missed its check: for six elements, differences between mean shifts were 0.32 V off, where 0.25 was allowed and predicting no change gives 0.44. That supports a large change's direction, and not its size. The other quantities are unchecked. Measured with Dy alone, in other stacks: about −0.25 V from a 1 nm cap, of which an unknown share reached the interface (Van Elshocht et al., Journal of Vacuum Science and Technology B 27, 209, 2009). No measured shift was compared for Po.", "limits": "There is no silicon channel, gate metal or fixed charge, and the layer was put at the interface by hand. The potentials have no explicit long-range electrostatics. PET-MAD's energies favour large dipoles more than r²SCAN's do, so it probably exaggerates differences between layers. The slab's free faces can set its gap. The melt's height is fixed by an assumed volume for each oxide, which the added thickness mostly repeats.", "note": "This is one small glass. Its step scatters from glass to glass by 0.6 to 1.2 V, depending on the layer, so only the mean of many is a prediction. A state's shares are as our DFT code divides it among the atoms, and another division would give other shares.", "caution": "Some of these results are doubtful; see the notes after them.", "zero_of_the_shifts": "The blank only adds HfO₂ to HfO₂, which should shift nothing, yet its vacuum step lies 0.26 ± 0.05 V from that of the stack with no layer, for an unknown cause. So the zero of these shifts is unsure by about that much, and those from the blank were mostly more negative than the measured ones.", "threshold_shift_of_all_cells_V": {"mean": -0.681, "standard_error": 0.073, "cells": 126, "mean_from_the_stack_with_no_layer": -0.402}, "r2SCAN": {"vacuum_step_hafnia_less_silica_eV": -1.835, "slab_gap_eV": 3.177, "highest_filled_state_shares": {"Si": 0.04, "O": 0.94, "Hf": 0.0, "Po": 0.02, "Dy": 0.01}, "lowest_empty_state_shares": {"Si": 0.02, "O": 0.47, "Hf": 0.02, "Po": 0.47, "Dy": 0.03}, "threshold_shift_V": -0.186, "largest_force_left_eV_per_angstrom": 0.244, "dopants": {"Dy": {"effective_coordination_number": 5.51, "oxygen_bond_angstrom": 2.253, "share_of_its_oxygens_on_Si": 0.32, "share_of_its_oxygens_on_Hf": 0.59}, "Po": {"effective_coordination_number": 3.22, "oxygen_bond_angstrom": 2.058, "share_of_its_oxygens_on_Si": 0.58, "share_of_its_oxygens_on_Hf": 0.17}}, "Si_O_Si_bridges": 38, "oxygens_on_one_Si": 20, "O_O_bonds": 0}, "structure_from_the_learned_potentials": {"cell_angstrom": [10.5, 10.5, 29.0], "elements": "Si O O Si O O Si O O O O O O O O O O O Si Si O Si O O O O Si Si O O Si O O Si Si O Si O Si Si O O O O Si Si O O O O O O O Si Si O O O Si Si Si O O Si O O O Si O O O Si O Hf Hf O Hf O O O Hf O O Hf O O O O O O Hf Hf Hf O O O O Hf O Hf Hf O O Hf Hf O O Hf O Hf Hf O Hf O Hf O Hf O O O O O Hf O O Hf O O O Hf O O O O O O O O O O O Hf O Hf O O Po O O Po Po Dy O O O O O O O O Dy Po O Dy O Dy", "tags": "1101100101110010011011110110010001000101000001111001001000110110100010101112221221122122211212112222111212211222211211112211221211212112212211121111111111111111111111", "positions_angstrom": [[5.408, 10.198, 13.411], [3.89, 9.795, 9.671], [6.627, 9.704, 5.186], [6.04, 2.666, 13.312], [5.592, 1.157, 12.729], [6.718, 4.893, 7.38], [4.509, 2.993, 8.093], [5.9, 2.896, 8.928], [7.6, 8.615, 7.478], [0.161, 0.928, 8.918], [3.274, 6.499, 9.697], [6.873, 8.482, 10.044], [5.556, 5.339, 5.043], [1.045, 4.351, 5.704], [8.16, 7.293, 11.93], [8.348, 3.036, 8.043], [1.243, 9.675, 5.317], [7.434, 4.76, 9.945], [2.683, 9.536, 10.76], [0.204, 8.68, 6.094], [3.926, 9.751, 13.875], [7.324, 8.718, 11.612], [2.583, 0.282, 11.764], [1.252, 9.351, 10.041], [4.457, 6.346, 7.162], [8.094, 7.609, 16.913], [2.462, 6.616, 11.124], [7.862, 9.688, 6.263], [9.864, 2.401, 6.006], [9.752, 3.02, 10.308], [4.021, 10.445, 8.203], [7.293, 3.114, 5.595], [2.915, 6.08, 5.07], [0.493, 2.44, 9.466], [3.371, 5.82, 8.225], [4.822, 3.277, 6.514], [7.117, 3.914, 8.624], [2.45, 2.498, 13.178], [1.555, 5.878, 5.959], [8.152, 7.527, 15.312], [3.652, 4.265, 8.643], [3.831, 10.454, 5.082], [1.917, 5.953, 7.54], [3.85, 1.557, 8.292], [6.113, 4.17, 6.041], [1.793, 1.684, 11.969], [8.876, 6.925, 9.071], [10.433, 9.068, 18.201], [8.161, 10.035, 11.88], [1.891, 1.73, 5.935], [5.171, 9.845, 7.221], [1.767, 2.393, 10.495], [8.015, 0.734, 6.752], [0.844, 2.901, 6.44], [9.055, 10.458, 15.238], [9.223, 9.119, 5.585], [2.683, 10.059, 7.367], [0.941, 3.118, 8.053], [0.133, 9.831, 9.02], [8.085, 8.371, 8.986], [2.395, 0.167, 5.88], [6.696, 7.125, 14.764], [9.24, 6.384, 14.902], [8.362, 2.306, 6.572], [2.55, 9.431, 17.962], [4.749, 7.971, 5.164], [0.517, 7.113, 5.702], [4.431, 6.442, 5.548], [9.118, 9.517, 9.469], [0.293, 8.938, 7.7], [5.932, 8.926, 12.472], [5.069, 9.499, 5.622], [10.007, 5.79, 18.402], [6.395, 2.35, 19.792], [6.08, 1.027, 16.196], [3.741, 9.117, 22.138], [4.858, 7.368, 22.426], [6.223, 0.365, 23.899], [6.296, 10.186, 14.784], [3.739, 5.622, 22.138], [4.856, 0.367, 22.424], [1.517, 7.831, 14.978], [7.419, 4.16, 19.356], [7.522, 9.111, 23.527], [3.741, 2.119, 22.136], [0.19, 1.886, 18.202], [8.991, 5.614, 22.138], [6.267, 2.111, 21.94], [8.666, 0.361, 23.949], [0.151, 0.287, 15.67], [6.048, 5.551, 19.774], [2.273, 9.115, 23.531], [1.017, 5.736, 19.746], [3.417, 3.869, 23.95], [10.328, 7.464, 20.333], [4.98, 5.457, 18.083], [8.666, 3.86, 23.948], [4.856, 3.87, 22.424], [8.67, 7.363, 23.955], [7.518, 2.11, 23.525], [3.916, 0.397, 18.549], [5.36, 0.439, 20.218], [2.493, 0.252, 20.112], [2.27, 2.118, 23.526], [3.683, 3.836, 17.596], [0.974, 3.868, 23.9], [8.992, 9.111, 22.138], [1.305, 9.11, 19.735], [5.458, 2.118, 18.026], [10.11, 7.363, 22.43], [10.106, 3.862, 22.425], [1.021, 9.106, 21.947], [7.521, 5.612, 23.527], [8.134, 1.754, 19.061], [6.323, 8.936, 19.866], [3.422, 7.37, 23.957], [1.287, 1.949, 19.858], [8.168, 0.325, 16.604], [5.188, 9.223, 18.306], [2.938, 2.311, 18.731], [6.269, 9.109, 21.943], [6.229, 7.363, 23.9], [3.174, 4.223, 13.924], [2.276, 7.362, 19.676], [6.224, 3.866, 23.898], [2.27, 5.618, 23.53], [6.127, 2.472, 14.97], [1.017, 2.111, 21.942], [5.024, 3.831, 20.343], [9.352, 0.341, 18.351], [6.268, 5.613, 21.942], [2.93, 5.762, 12.45], [1.018, 5.612, 21.944], [0.212, 3.801, 20.192], [8.093, 9.485, 19.215], [3.416, 0.369, 23.949], [8.99, 2.11, 22.134], [4.08, 8.1, 16.023], [0.979, 7.362, 23.906], [0.975, 0.367, 23.9], [10.413, 0.338, 20.259], [9.034, 7.586, 18.621], [4.127, 0.576, 16.507], [10.106, 0.362, 22.425], [7.435, 3.027, 12.626], [1.057, 4.782, 14.285], [0.063, 2.419, 14.799], [8.849, 1.209, 14.202], [3.011, 3.399, 15.863], [0.46, 6.638, 13.788], [4.693, 7.263, 14.29], [2.567, 9.699, 15.587], [4.979, 7.349, 20.272], [8.817, 8.944, 14.755], [0.273, 1.462, 12.533], [4.895, 3.748, 13.072], [4.143, 5.563, 15.174], [2.305, 5.022, 18.391], [9.343, 3.245, 16.146], [7.406, 7.091, 19.672], [8.714, 1.569, 11.779], [9.068, 5.785, 10.729], [2.873, 8.155, 11.575], [3.818, 7.404, 18.072], [0.852, 6.389, 10.975], [9.285, 3.676, 18.257]]}, "structure_after_r2SCAN": {"cell_angstrom": [10.5, 10.5, 29.0], "elements": "Si O O Si O O Si O O O O O O O O O O O Si Si O Si O O O O Si Si O O Si O O Si Si O Si O Si Si O O O O Si Si O O O O O O O Si Si O O O Si Si Si O O Si O O O Si O O O Si O Hf Hf O Hf O O O Hf O O Hf O O O O O O Hf Hf Hf O O O O Hf O Hf Hf O O Hf Hf O O Hf O Hf Hf O Hf O Hf O Hf O O O O O Hf O O Hf O O O Hf O O O O O O O O O O O Hf O Hf O O Po O O Po Po Dy O O O O O O O O Dy Po O Dy O Dy", "tags": "1101100101110010011011110110010001000101000001111001001000110110100010101112221221122122211212112222111212211222211211112211221211212112212211121111111111111111111111", "positions_angstrom": [[5.581, 10.137, 13.44], [3.868, 9.781, 9.671], [6.627, 9.704, 5.186], [6.449, 2.54, 13.375], [5.776, 1.119, 12.805], [6.718, 4.893, 7.38], [4.509, 2.993, 8.093], [5.888, 2.928, 8.952], [7.6, 8.615, 7.478], [0.543, 0.84, 8.975], [3.338, 6.505, 9.7], [6.993, 8.511, 10.062], [5.556, 5.339, 5.043], [1.045, 4.351, 5.704], [8.144, 7.158, 11.929], [8.348, 3.036, 8.043], [1.243, 9.675, 5.317], [7.508, 4.797, 9.918], [2.689, 9.466, 10.768], [0.204, 8.68, 6.094], [4.116, 9.707, 13.951], [7.451, 8.667, 11.634], [2.478, 0.252, 11.719], [1.255, 9.124, 10.083], [4.457, 6.346, 7.162], [8.932, 7.359, 16.824], [2.635, 6.573, 11.177], [7.862, 9.688, 6.263], [9.864, 2.401, 6.006], [9.898, 2.814, 10.327], [4.021, 10.445, 8.203], [7.293, 3.114, 5.595], [2.915, 6.08, 5.07], [0.672, 2.39, 9.467], [3.371, 5.82, 8.225], [4.822, 3.277, 6.514], [7.117, 3.914, 8.624], [3.136, 2.49, 12.954], [1.555, 5.878, 5.959], [8.718, 7.364, 15.234], [3.652, 4.265, 8.643], [3.831, 10.454, 5.082], [1.917, 5.953, 7.54], [3.85, 1.557, 8.292], [6.113, 4.17, 6.041], [2.153, 1.841, 11.891], [9.025, 7.032, 9.11], [11.278, 8.871, 18.172], [8.418, 9.868, 11.982], [1.891, 1.73, 5.935], [5.171, 9.845, 7.221], [2.018, 2.496, 10.415], [8.015, 0.734, 6.752], [0.844, 2.901, 6.44], [9.664, 10.268, 15.28], [9.223, 9.119, 5.585], [2.683, 10.059, 7.367], [0.941, 3.118, 8.053], [0.232, 9.784, 9.041], [8.172, 8.444, 8.971], [2.395, 0.167, 5.88], [7.176, 7.044, 14.884], [9.63, 6.185, 14.565], [8.362, 2.306, 6.572], [3.354, 9.234, 18.066], [4.749, 7.971, 5.164], [0.517, 7.113, 5.702], [4.431, 6.442, 5.548], [9.162, 9.663, 9.413], [0.293, 8.938, 7.7], [6.035, 8.895, 12.429], [5.069, 9.499, 5.622], [10.837, 5.628, 18.325], [7.274, 2.17, 19.714], [6.637, 0.791, 16.159], [4.62, 8.962, 22.07], [5.737, 7.213, 22.358], [7.102, 0.21, 23.831], [6.611, 9.992, 14.699], [4.618, 5.467, 22.07], [5.735, 0.212, 22.356], [1.981, 7.551, 15.137], [8.252, 3.998, 19.245], [8.4, 8.956, 23.459], [4.62, 1.964, 22.068], [1.02, 1.762, 18.062], [9.87, 5.459, 22.07], [7.146, 1.956, 21.872], [9.544, 0.206, 23.881], [0.636, -0.067, 16.01], [6.888, 5.374, 19.69], [3.152, 8.96, 23.463], [1.825, 5.604, 19.688], [4.296, 3.714, 23.882], [11.136, 7.289, 20.273], [5.785, 5.271, 18.017], [9.544, 3.705, 23.88], [5.734, 3.715, 22.356], [9.549, 7.208, 23.887], [8.397, 1.956, 23.457], [4.714, 0.274, 18.576], [6.213, 0.274, 20.189], [3.308, 0.171, 20.094], [3.149, 1.963, 23.458], [4.375, 3.768, 17.424], [1.853, 3.713, 23.832], [9.871, 8.956, 22.07], [2.107, 8.976, 19.726], [6.276, 1.832, 18.01], [10.988, 7.208, 22.362], [10.984, 3.708, 22.357], [1.9, 8.951, 21.879], [8.4, 5.457, 23.459], [9.014, 1.605, 18.956], [7.178, 8.797, 19.779], [4.301, 7.215, 23.889], [2.079, 1.82, 19.762], [8.668, 0.14, 16.563], [6.005, 9.109, 18.243], [3.735, 2.274, 18.666], [7.148, 8.954, 21.875], [7.108, 7.208, 23.832], [3.709, 4.158, 13.901], [3.089, 7.207, 19.738], [7.103, 3.711, 23.83], [3.149, 5.463, 23.462], [6.616, 2.322, 15.013], [1.896, 1.956, 21.874], [5.912, 3.66, 20.292], [10.189, 0.164, 18.135], [7.147, 5.458, 21.874], [3.239, 5.728, 12.49], [1.897, 5.457, 21.876], [1.05, 3.658, 20.111], [8.929, 9.324, 19.072], [4.295, 0.214, 23.881], [9.869, 1.955, 22.066], [4.629, 7.991, 16.091], [1.858, 7.207, 23.837], [1.854, 0.212, 23.832], [11.24, 0.195, 20.139], [9.86, 7.417, 18.54], [4.669, 0.436, 16.55], [10.985, 0.207, 22.357], [7.849, 2.793, 12.658], [1.505, 4.443, 14.292], [0.832, 2.38, 14.835], [9.633, 0.978, 14.215], [3.515, 3.231, 15.765], [1.022, 6.433, 13.809], [5.219, 7.162, 14.405], [2.991, 9.477, 15.807], [5.826, 7.193, 20.187], [9.33, 8.8, 14.688], [0.692, 2.036, 12.641], [5.483, 3.799, 13.152], [4.64, 5.45, 15.259], [3.12, 5.018, 18.248], [9.995, 3.212, 16.005], [8.235, 6.936, 19.594], [9.154, 1.389, 11.914], [9.111, 5.806, 10.699], [2.983, 8.13, 11.634], [4.607, 7.227, 18.161], [1.034, 6.265, 11.179], [10.087, 3.527, 18.155]]}, "notes_on_the_results": {"known_limit": "Where our DFT code holds a lanthanide's 4f shell in the core, it uses pslibrary's PAW files with an added f projector. That projector was set by agreement with VASP, so a repeat in VASP isn't wholly independent. "}, "run_times": ["melt and quench of 2 cells with the learned potential PET-MAD, 64 runs (166 atoms): 2,064 to 7,037 s each on 4 vCPUs (AMD EPYC, Intel Xeon).", "r²SCAN relaxation in our DFT code, 128 runs (166 atoms): 518 to 2,985 s each on 16 vCPUs (AMD EPYC, Intel Xeon).", "HSE06 single point in our DFT code, 4 runs (166 atoms): 875 to 1,582 s each on 16 vCPUs (AMD EPYC, Intel Xeon)."]}